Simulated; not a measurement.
{"formula": "CuZnPdO4", "space_group": "Imma", "property": "electric field gradients and quadrupole couplings", "method": {"name": "r²SCAN+U (U = 3 eV on Cu)", "program": "dft", "known_error": "In our tests on 74 crystals, none a known magnet or with a U, 83 quadrupole couplings lay typically 10% from the measured ones, but small ones can be far off, and in four salts with nearly degenerate d orbitals Fe's Mössbauer splittings were mostly 1.6 to 3 times too large."}, "notes": ["The gradients are for atoms at rest. Vzz is the tensor's principal value of largest size. A coupling is the size of eQVzz/h, for the isotope's tabulated quadrupole moment Q (Stone, IAEA, INDC(NDS)-0833, 2021). A site's number counts its element's sites in the structure's order.", "The remaining notes are on the crystal's structure and ground state.", "In our tests on ten oxides and oxychlorides of divalent Cu, the gap in r²SCAN with a U missed measured ones by 0.4 eV on average, and was from 1.0 too narrow to 0.4 too wide.", "r²SCAN+U can choose the wrong magnetic order, or give one to a crystal that really has none.", "Where Cu is beyond divalent, the gap and the moments can be false: r²SCAN with a U gave both to LaCuO₃, whose films are paramagnetic metals (Wang et al., arXiv:2504.07369, 2025)."], "caution": "The crystal's structure or ground state is in some doubt; see the notes after the results.", "structure": {"cell": {"a": 5.699, "b": 5.957, "c": 8.983}, "sites": [["Cu", "4c", 0.25, 0.25, 0.25], ["Zn", "4e", 0, 0.25, 0.6568], ["Pd", "4a", 0, 0, 0], ["O", "8h", 0, 0.0257, 0.223], ["O", "8i", 0.2351, 0.25, 0.9869]], "relaxed_in": "r²SCAN+U (U = 3 eV on Cu)", "starting_structure": "a calculated one from the Alexandria database"}, "values": {"sites": {"Cu": {"Vzz_1e21_V_per_m2": -15.9, "asymmetry": 0.05, "Vzz_axis": "at 88° to its shortest bond (to O)", "isotope": "63Cu", "quadrupole_coupling_size_MHz": 84.6, "highest_NQR_line_MHz": 42.3}, "Zn": {"Vzz_1e21_V_per_m2": 1.16, "asymmetry": 0.02, "isotope": "67Zn", "quadrupole_coupling_size_MHz": 3.42, "highest_NQR_line_MHz": 1.03}, "Pd": {"Vzz_1e21_V_per_m2": null}, "O1": {"Vzz_1e21_V_per_m2": 7.75, "asymmetry": 0.41, "isotope": "17O", "quadrupole_coupling_size_MHz": 4.8, "highest_NQR_line_MHz": 1.4}, "O2": {"Vzz_1e21_V_per_m2": -12.5, "asymmetry": 0.1, "isotope": "17O", "quadrupole_coupling_size_MHz": 7.71, "highest_NQR_line_MHz": 2.31}}}, "ground_state": {"method": "r²SCAN+U", "program": "dft", "energy_above_hull_meV_per_atom": 0, "magnetic_order": "antiferromagnetic"}, "notes_on_the_results": {"notes": ["In 10²¹ V/m², Vzz comes out as −3.57 (asymmetry 0.29) at Pd. That isn't given as a value, since it's what is left of large parts that cancel, on which our codes have disagreed.", "Among the atoms of Cu, Vzz lies along 2 different directions.", "By Löwdin's projections, Cu's d orbitals hold 9.28 electrons, and dxy + dx²−y² − (dxz + dyz)/2 − dz² is −0.64, with z along the axis of Vzz. These counts move charge from anions to cations, so they compare only between sites with like neighbours, and to about 0.03 electron. A positive imbalance makes Vzz more positive, but uneven p orbitals, which aren't counted, often outweigh it.", "The gradients are those of the magnetic state, whose order, uneven filling of the orbitals or slight distortion can give a site a gradient or an asymmetry that the structure's symmetry forbids. Where it makes a site's atoms differ, the largest is given. Vzz runs from +1.11 to +1.16 at Zn. An NQR line leaves out the hyperfine field of that order, which would split it.", "The remaining notes are on the crystal's structure and ground state.", "The electrons with a U may settle in several states, and this is the lowest that a search found in this cell."]}, "run_times": {"this_property": ["r²SCAN+U single point with electric field gradients (28 atoms, 192 k-points, spin-polarised): 1.9 min on 16 vCPUs (AMD EPYC).", "r²SCAN+U single point (28 atoms, 192 k-points, spin-polarised): 2.5 min on 16 vCPUs (AMD EPYC).", "Together these used 71 vCPU-minutes."]}}